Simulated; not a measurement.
{"film": "amorphous In–Ga–Zn oxide (In:Ga:Zn = 1:1:4)", "defect": "an oxygen vacancy", "method": "Plane-wave PAW DFT in VASP 6.6.1, with the potentials In_d, Ga_d_GW, Zn, O and H, at 450 eV, in a periodic amorphous cell of about 72 metal atoms, made self-consistent at the one k-point (¼, ¼, ¼). Each run begins with a rough one in PBEsol, which in a charged cell gives a BRMIX warning, as it starts from neutral atoms. Every run is a single point at a structure that r²SCAN relaxed in our DFT code, in a cell that a learned potential had quenched. A defect's structure is a minimum from a search about one site. It needn't be the lowest there, nor its charge the stable one. The cell has one defect for about 100 O, and a uniform background cancels any charge. Its O are matched to the perfect film's by the least movement, which also names any vacant site, and a distance from the defect is from the nearest of that site and its H. r²SCAN and LAK are meta-GGAs, and HSE06 is a screened hybrid. A quadrupole coupling, as NMR sees it, is C_Q = eQV_zz/h, where V_zz is the largest principal value in size of the electric field gradient at the nucleus, with the atoms at rest and no spin. η is that tensor's asymmetry, from 0 to 1, and near 1 the sign of C_Q means little. Q is 2.85783 for ²H, −25.58 for ¹⁷O, 772 for ¹¹⁵In, 107 for ⁷¹Ga and 122 for ⁶⁷Zn, in mb (Pyykkö, Mol. Phys. 116, 1328, 2018), the last good to 8%. The cores are frozen, so their polarisation is left out. The atoms described are any H, any hydroxyl's O, the nearest metal to any H on metal and, where electrons are trapped, the nearby metal or pair of metals whose spheres gain most s electrons in r²SCAN. Beside an H, those must also match the metals that hold the electrons in our DFT code. If that leaves no O or no metal, the most changed one is added, which is that within 4 Å whose 1s level the defect moves most, up or down. In, Ga and Zn count as bonded to O within 2.65, 2.35 and 2.5 Å, and to H within 2.45, 2.2 and 2.25, and H to O within 1.3.", "film's_making": "The film is modelled by 6 cubic, periodic and stoichiometric cells of 156 atoms, with no surface and no hydrogen of their own. A learned potential cooled each from a melt, at 10 K/ps from 1,900 to 700 K, at no pressure. 2 more of this film's cells were dropped for beginning to crystallise. r²SCAN relaxed the cells to zero pressure, though a cube keeps a shear stress of about 1 GPa, and aged them: it put a vacancy (neutral, and +2) or a proton at each O, or a hydride beside each metal atom, relaxed, undid that and relaxed again, and kept any form that was over 0.04 eV lower with no O–O or metal–metal bond. A wider search can still find lower ones. A sputtered or ALD film isn't made so, and its structure may differ.", "known_errors": "Against PySCF's r²SCAN with all electrons in 11 small molecules, the gradients at In, Ga and Zn were on average 10 to 12% too small with the usual potentials, and 2 to 4% with semicore ones, which free the next s and p shells. With either they were about 4% too small at O, and 3% too large at H. In four cells of amorphous InGaZnO₄, semicore potentials raised In's by 10%, Ga's by 9% and Zn's by 4%. No value here is corrected for that. In five defects' cells with the usual potentials, a cutoff of 600 eV or four k-points moved an element's in r²SCAN by under 1% on average. No larger cell was tried, and no second code has repeated a film.", "lab_check": "Against seven measured couplings of Zn, Ga and O in crystalline oxides and hydroxides, r²SCAN's median miss was 20%, which misses our bar of 15%, LAK's 20% and HSE06's 18%. r²SCAN's were 20 to 26% too small at three Ga, 43% at the one Zn, and up to 17% too large at three O. With semicore potentials, which we tried afterwards, its median miss was 18%. We found none at In or H, or in a film.", "series": "Quadrupole couplings: oxygen vacancies in amorphous In–Ga–Zn oxide (In:Ga:Zn = 1:1:4)", "cell": {"name": "cell 2, site 110, from a later search", "atoms_with_no_defect": "In12 Ga12 Zn48 O84", "side_Å": 12.43, "film's_density_g/cm³": 5.7}, "charge": "0", "metals_about_the_vacant_site_in_the_perfect_film": "Zn4", "atoms_within_4_Å_of_the_defect_or_described_below,_by_their_numbers_in_this_cell,_xyz_in_Å": "the vacant site: 0.00 0.00 0.00; Zn 66: -0.18 -0.34 1.52; Zn 34: 1.85 0.42 0.08; Zn 68: -1.66 0.88 -0.24; O 115: 0.55 -2.24 1.15; O 87: -1.17 2.00 -1.84; Zn 27: 0.19 -2.95 -0.63; O 72: 2.04 2.10 -0.95; O 117: -1.79 -1.31 2.15; O 102: -3.31 -0.25 -0.26; O 90: 3.22 -0.57 -1.04; O 142: 0.33 0.25 3.41; O 76: 2.83 0.93 1.72; In 9: 0.77 2.15 -2.73; O 101: -1.34 -2.92 -1.88; O 103: -2.79 2.49 0.31; Zn 60: -1.13 -3.18 1.68; O 119: 0.68 3.20 2.03; Ga 14: -3.46 -1.00 1.39; Zn 56: 1.65 1.75 3.05; Zn 40: 1.88 3.49 0.43", "about_this_form": ["In r²SCAN this form's highest filled level lies 0.3 to 0.7 eV under the conduction edge. ", "The perfect film here is a lower form of the cell, to which the search for this defect led."], "nuclei": [{"nucleus": "¹⁷O of atom 90", "is": "the most changed O within 4 Å", "neighbours_(and_how_many_O_each_metal_has)": "Zn at 1.92 Å (4 O), Zn at 1.97 Å (4 O), Zn at 2.03 Å (3 O), Zn at 2.04 Å (4 O)", "from_the_defect_Å": 3.44, "in_the_perfect_film": "Zn at 1.95 Å (4 O), Zn at 1.98 Å (4 O), Zn at 1.98 Å (4 O), Zn at 1.99 Å (4 O)", "moved_from_there_Å": 0.22, "in_the_perfect_film_in_r²SCAN": {"C_Q_MHz": -1.75, "η": 0.69}, "C_Q_MHz": {"r²SCAN": -1.03, "LAK": -0.96, "HSE06": -1.04}, "η": {"r²SCAN": 0.91, "LAK": 0.84, "HSE06": 0.97}}, {"nucleus": "⁶⁷Zn of atom 66", "is": "a metal with a share of the trapped electrons", "neighbours": "O at 1.98, 2.04 and 2.07 Å; nearest metal Zn at 2.60 Å", "from_the_defect_Å": 1.57, "in_the_perfect_film": "O at 1.92, 1.95, 1.97 and 2.07 Å; nearest metal Zn at 2.87 Å", "moved_from_there_Å": 0.45, "s_electrons_gained_in_r²SCAN": 0.07, "in_the_perfect_film_in_r²SCAN": {"C_Q_MHz": 21.8, "η": 0.68}, "C_Q_MHz": {"r²SCAN": 13.9, "LAK": 14.4, "HSE06": 14.8}, "η": {"r²SCAN": 0.76, "LAK": 0.81, "HSE06": 0.88}}, {"nucleus": "⁶⁷Zn of atom 68", "is": "a metal with a share of the trapped electrons", "neighbours": "O at 2.00, 2.01 and 2.03 Å; nearest metal Zn at 2.61 Å", "from_the_defect_Å": 1.9, "in_the_perfect_film": "O at 1.95, 2.00, 2.01 and 2.02 Å; nearest metal Zn at 2.96 Å", "moved_from_there_Å": 0.24, "s_electrons_gained_in_r²SCAN": 0.05, "in_the_perfect_film_in_r²SCAN": {"C_Q_MHz": 29.3, "η": 0.27}, "C_Q_MHz": {"r²SCAN": 16.9, "LAK": 17.4, "HSE06": 17.2}, "η": {"r²SCAN": 0.42, "LAK": 0.35, "HSE06": 0.38}}], "other_atoms_within_4_Å": {"columns": "the atom (and its neighbours), its distance from the defect in Å, C_Q in MHz in the perfect film in r²SCAN, the same here in r²SCAN, LAK and HSE06, and η here in r²SCAN", "rows": ["Zn 34 (3 O, was 4 O) 1.90 -6.8 -8.2 -8.0 -8.0 0.66", "O 115 (Zn4) 2.58 -1.84 1.48 1.41 1.44 0.79", "O 87 (InZn3) 2.96 2.40 1.62 1.65 1.74 0.64", "Zn 27 (4 O) 3.02 -18.1 30.3 30.9 31.0 0.43", "O 72 (InZn3) 3.07 1.62 -1.65 -1.58 -1.75 0.62", "O 117 (GaZn3) 3.09 1.62 1.19 1.11 1.23 0.20", "O 102 (GaZn2) 3.33 4.31 4.46 4.14 4.63 0.23", "O 142 (InZn3) 3.44 -2.91 2.66 2.53 2.77 0.94", "O 76 (Zn4) 3.44 2.48 2.23 2.13 2.30 0.50", "In 9 (5 O) 3.56 231 176 173 186 0.62", "O 101 (GaZn2, was GaZn3) 3.72 3.93 3.61 3.42 3.74 0.57", "O 103 (In2Zn2) 3.75 -3.17 -3.82 -3.65 -4.02 0.23", "Zn 60 (4 O) 3.76 -22.0 37.7 38.5 38.1 0.60", "O 119 (InZn3) 3.85 -2.91 -2.44 -2.33 -2.60 0.86", "Ga 14 (4 O) 3.86 13.8 15.5 15.5 16.2 0.61", "Zn 56 (4 O) 3.88 18.9 17.1 17.6 17.5 0.90", "Zn 40 (4 O) 3.98 22.5 22.1 22.4 22.4 0.58"]}, "run_times": ["r²SCAN ground state, with core levels and field gradients, in VASP, 2 runs (155 to 156 atoms): 481 to 546 s each on 16 vCPUs (AMD EPYC).", "LAK ground state, with core levels and field gradients, in VASP (155 atoms): 814 s on 16 vCPUs (AMD EPYC).", "HSE06 ground state, with core levels and field gradients, in VASP (155 atoms): 2,418 s on 16 vCPUs (Intel Xeon)."]}